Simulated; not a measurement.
{"formula": "MgHg3Se4", "space_group": "P-43m", "property": "point defect", "of": {"defect": "Li on Mg's site"}, "method": {"name": "r²SCAN+rVV10 supercell at one k-point, searched from several starting structures in PBEsol, corrected for its size, and set against HSE06's band edges", "program": "VASP 6.6.1, with our DFT code for the band edges and the permittivity, and pydefect 0.10.1 for the correction", "known_error": "Twenty-four acceptors' levels were 0.26 eV from measured ones on average, and mostly too deep; formation energies were 0.5 eV off for Schottky and Frenkel pairs, nearly all in halides, and a like calculation of neutral oxygen vacancies was 0.8 eV off."}, "notes": ["The remaining notes are on the crystal's structure and ground state.", "The ground state's two gaps alone don't show whether spin–orbit coupling has inverted the bands."], "caution": "Some of these results are doubtful; see the notes after them.", "values": {"host_band_gap_eV": 0.77, "stable_charges": [1, -1], "further_charges_may_be_stable": true, "transition_levels": [{"charges": "+1/-1", "above_valence_band_eV": 0.07, "below_conduction_band_eV": 0.69}], "formation_energy_with_fermi_level_at_valence_band_top_eV": {"+1": 0.68, "-1": 0.82}, "formation_energy_with_fermi_level_in_mid_gap_eV": 0.44, "growth_for_these_energies": {"favours_the_defect": "most", "chemical_potentials_from_elements_at_0_K_eV": {"Li": -2.1, "Mg": -2.88}, "in_equilibrium_with": ["the phases into which the crystal would decompose, in its place", "solid MgSe from the Materials Project", "solid Li₂Se from the Materials Project", "solid MgSe₂ from the Materials Project"]}}, "structure": {"cell": {"a": 6.089}, "sites": [["Mg", "1a", 0, 0, 0], ["Hg", "3c", 0, 0.5, 0.5], ["Se", "4e", 0.2437, 0.2437, 0.2437]], "relaxed_in": "r²SCAN+rVV10", "starting_structure": "a calculated one, made by putting other elements into a structure from the Materials Project or the Crystallography Open Database and relaxing it with the learned potential PET-OMat"}, "ground_state": {"method": "r²SCAN+rVV10", "program": "our DFT code", "energy_above_hull_meV_per_atom": 37, "magnetic_order": "none"}, "notes_on_the_results": {"notes": ["Charges from +1 to −1 were calculated, in a supercell of 48 atoms whose images lie 10.5 Å apart. There, at one mean-value k-point, away from Γ, VASP relaxed ten defect structures with PBEsol, and then, with r²SCAN+rVV10, the best at each charge that the defect held. A relaxation stops, often at its first step in the second functional, once it is predicted to gain under 4 meV more in the first or 8 meV in the second, and that gain is counted. One that runs out of steps may have up to 50 meV left. The size correction (after Kumagai and Oba) uses a static permittivity of 18.2, from our DFT code's perturbation theory with r²SCAN. That functional gives this crystal a direct gap of only 0.33 eV, so the permittivity is a rough one, from a coarse k-mesh that avoids the points of high symmetry.", "Aligned by the mean electrostatic potential, HSE06's valence-band top lies 0.25 eV below r²SCAN+rVV10's, and its conduction-band bottom 0.24 eV above r²SCAN+rVV10's, whose gap is 0.28 eV with the supercell's settings. These values leave out spin–orbit coupling, which narrows the ground state's gap by 0.10 eV. Unless it is said below, a deep level stays put while those edges move, so its depth changes by that edge's shift.", "The level (+1/−1) takes more than one electron at once, but there the charge 0 lies 0.05 eV higher by a hydrogen-like estimate, so near that a negative U isn't shown.", "At a charge of −1, it has 4 Se at 2.50 Å, where Mg had 4 Se at 2.57 Å. At a charge of +1, it has 4 Se at 2.40 to 2.53 Å, where Mg had 4 Se at 2.57 Å, and lies 0.5 Å off the site, and 2 Se atoms have moved 0.9 Å off their sites, and two Se have formed a bond of 2.41 Å.", "These energies put the crystal 37 meV per atom above its competing phases of other formulas, so it is taken as level with them, which narrows the chemical potentials' range or fixes them.", "The level (+1/−1) lies so near the valence-band top that the charge +1 may not be stable. This Li has no valence electron left to give once the defect's charge is −1, so at +1 the further holes are on the host's atoms. Only the nearest neighbours are listed, so longer bonds may be left out.", "Another form of this crystal is 1 meV per atom lower, so this one may be unstable to a distortion that this supercell can't hold.", "The remaining notes are on the crystal's structure and ground state.", "In r²SCAN+rVV10, a gap as narrow as this crystal's is often half the real one, or less."]}, "run_times": {"this_property": ["Our DFT code, r²SCAN single point, 2 runs (8 atoms): 5 s (54 k-points) and 7 s (256 k-points) on 4 vCPUs (AMD EPYC).", "Our DFT code, r²SCAN single point with band energies, 3 runs (8 atoms, 5×5×5 k-mesh): from 6 s (bands at 2 k-points) to 10 s (bands at 36 k-points) on 4 vCPUs (AMD EPYC), summing to 25 s.", "Our DFT code, HSE06 single point with band energies (8 atoms, 5×5×5 k-mesh, bands at 1 k-point): 47 s on 16 vCPUs (AMD EPYC).", "Our DFT code, r²SCAN single point with band energies (8 atoms, 5×5×5 k-mesh, bands at 4 k-points): 7 s on 4 vCPUs (AMD EPYC).", "Our DFT code, r²SCAN DFPT permittivity and Born charges with their ground state (8 atoms, 32 k-points): 3.6 min on 4 vCPUs (AMD EPYC).", "Our DFT code, r²SCAN DFPT Γ-point phonons with their ground state (8 atoms, 32 k-points): 11 min on 4 vCPUs (AMD EPYC).", "pydefect, finite-size charge corrections, 9 runs: 2 to 3 s each on 4 vCPUs (AMD EPYC), summing to 24 s.", "Its runs, timed or not, include those on the perfect crystal, and any on an element, but not those behind its hull of competing phases."]}}